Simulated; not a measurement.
{"formula": "CoAsS", "space_group": "Pmn2_1", "property": "band gap", "method": {"name": "HSE06, without phonons or spin–orbit coupling, but for the values that name the coupling", "program": "dft", "known_error": "In our tests on eight compounds of Cr, Fe, Co or Ni without moments, HSE06's gap was always wider than the measured one, by 0.5 to 2.3 eV, about as much as it lay above plain r²SCAN's."}, "notes": ["If this gap lies between the filled and the empty d levels of Co, HSE06 may overstate it, since in pyrite it sets such levels over 1 eV farther apart than GW does (Zhang and Jiang, 2021, Front. Chem. 9, 747972).", "HSE06's band edges were sought on its k-mesh, at points where the ground state's bands lie at or near their edges, and where its own levels pointed to a narrower gap. So a place that symmetry doesn't fix is usually taken from those bands, and is only rough.", "Coordinates of k are in the reciprocal axes of the conventional cell."], "values": {"band_gap_eV": 0.82, "gap_type": "indirect", "valence_top_at": "near k = (0, 0.33, 0)", "conduction_bottom_at": "zone-boundary point k = (0.5, 0, 0.5)", "least_direct_gap_eV": 1.77, "least_direct_gap_at": "Γ", "band_gap_with_spin_orbit_eV": 0.79}, "measured": ["Measured on CoAsS (cobaltite, Pca21): band gap 0.75 eV (298 K).", "Measured on CoAsS (cobaltite, Pca21): band gap 0.5 eV."], "structure": {"cell": {"a": 3.467, "b": 4.585, "c": 5.546}, "sites": [["Co", "2a", 0, 0.2388, 0], ["As", "2a", 0, 0.4585, 0.3758], ["S", "2a", 0, 0.0512, 0.6258]], "relaxed_in": "r²SCAN", "starting_structure": "a measured one from the Crystallography Open Database"}, "ground_state": {"method": "r²SCAN", "program": "dft", "energy_above_hull_meV_per_atom": 0, "band_gap_eV": 0.09, "magnetic_order": "none"}, "notes_on_the_results": {"notes": ["The gap with spin–orbit coupling is HSE06's, less the 0.03 eV that the coupling takes from the gap in r²SCAN on this structure.", "The remaining notes are on the crystal's structure and ground state.", "The crystal's relaxation began in space group P2_1 with 6 atoms in the primitive cell, and ended within 0.03 Å of the higher symmetry of space group Pmn2_1."]}, "run_times": {"this_property": ["HSE06 single point with band energies (6 atoms, 192 k-points, bands at 5 k-points): 45 s on 16 vCPUs (AMD EPYC).", "HSE06 single point (6 atoms, 192 k-points): 37 s on 16 vCPUs (AMD EPYC).", "r²SCAN+SOC single point with band energies (6 atoms, 160 k-points, with a search for the band edges): 46 s on 16 vCPUs (AMD EPYC).", "Together these used 34 vCPU-minutes.", "Of these, the runs added for a study of the band edges with spin–orbit coupling used 12 vCPU-minutes."]}}